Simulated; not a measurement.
{"material": "amorphous B₀.₉Sc₀.₁O₁.₅ on GaN", "family": "amorphous insulators on GaN and silicon carbide", "design": {"channel": "GaN", "host": "B", "guest": "Sc", "share": 0.1, "nitrogen": 0}, "what": "one cell of amorphous B₀.₉Sc₀.₁O₁.₅", "formula": "Sc5B45O75", "method": "Quenched from the melt with the learned potential PET-MAD, which also gave the vibrations, and relaxed with its cell in r²SCAN (our DFT code). The gap with vibrations is from one snapshot, so its difference from the gap at rest is noisy. A gap is at Γ. It passes over one filled level for every 20 anions, and up to as many empty ones that are spread over fewer than ten atoms. The optical permittivity is from r²SCAN in VASP.", "check_against_measurements": {"summary": "Barriers for holes were compared with 18 photoemission values from three groups, mostly of simple oxides on GaN. A change of insulator within one group's values was 0.63 eV off, against 1.03 eV for predicting no change, but among the metal oxides alone it was hardly better than predicting no change. Barriers for electrons failed the same check (1.6 eV off, no better than no change), and oxynitrides, the interface's own dipole and the other properties are unchecked.", "properties": {"barrier for holes": {"bar": "missed, with an error in a change of 0.63 eV, where 0.5 was allowed and predicting no change gives 1.03", "least_change_taken_as_resolved": "0.65 eV"}}, "failed": {"barrier for electrons": "an error in a change of 1.63 eV, against a bar of 0.50 and 1.60 for predicting no change"}}, "known_limit": "Against 12 measured cases on GaN and SiC, ten of this method's conduction edges were within about 0.8 eV, as often high as low. MgO's was about 3 eV too low, and that of an oxide of Al and Ti 1.5 eV too high. So a change in the barrier for electrons between insulators was no better than predicting none.", "caveats": ["By our own rule, a cell is partly crystallised if its cations' strongest Bragg peak is over half a perfect crystal's. Glassy ones have 0.15 to 0.4 of it, and some lie between.", "The hybrid's gaps of these glasses can miss those of real films by about 2 eV either way. Silica's is 9.9 eV against a measured 8.9 (Afanas'ev and Stesmans, 2000), and MgO's barriers on GaN are 2.3 eV for holes and 0.1 for electrons, against a measured 1.2 and 2.8 (Supardan and colleagues, 2019)."], "quench_ps": 14.4, "partly_crystallised": false, "density_g_cm3": 1.715, "optical_permittivity_zz": 2.12, "gap_ev": {"r2scan": 5.744, "hse06": 7.078, "dielectric_dependent_pbe0": 9.763, "dielectric_dependent_pbe0_with_vibrations": 9.826}, "cations": {"B": {"anions_around": 3.0, "median_bond_angstrom": 1.366}, "Sc": {"anions_around": 5.4, "median_bond_angstrom": 2.111}}, "largest_force_left_ev_angstrom": 0.058, "structure_from_learned_potential": {"lattice_angstrom": [[12.341, 0.0, 0.0], [0.0, 12.341, 0.0], [0.0, 0.0, 12.341]], "sites_fractional": [["O", 0.1583, 0.1534, 0.2648], ["O", 0.7855, 0.9824, 0.7293], ["O", 0.9334, 0.6815, 0.5555], ["O", 0.2066, 0.3032, 0.3764], ["B", 0.4983, 0.709, 0.3293], ["B", 0.6547, 0.9869, 0.2289], ["B", 0.8912, 0.6918, 0.4527], ["B", 0.757, 0.3073, 0.3085], ["O", 0.4081, 0.8107, 0.0678], ["O", 0.3257, 0.1906, 0.7482], ["B", 0.5566, 0.5633, 0.4438], ["B", 0.6892, 0.3302, 0.6418], ["Sc", 0.8571, 0.8295, 0.2544], ["O", 0.9007, 0.8526, 0.6443], ["O", 0.9833, 0.1372, 0.3421], ["O", 0.0042, 0.4655, 0.3205], ["O", 0.8568, 0.7821, 0.4056], ["B", 0.5573, 0.7459, 0.5092], ["B", 0.3286, 0.1207, 0.6614], ["B", 0.7284, 0.4277, 0.1605], ["O", 0.4756, 0.6294, 0.0808], ["B", 0.7288, 0.2121, 0.7952], ["B", 0.9775, 0.3452, 0.539], ["B", 0.2475, 0.1715, 0.9859], ["O", 0.0101, 0.1257, 0.1512], ["B", 0.2182, 0.1989, 0.3492], ["B", 0.2629, 0.4578, 0.1152], ["B", 0.0811, 0.9102, 0.0967], ["O", 0.5229, 0.6009, 0.3439], ["O", 0.994, 0.5587, 0.058], ["O", 0.3372, 0.3748, 0.1355], ["O", 0.3774, 0.3714, 0.7843], ["O", 0.8886, 0.5941, 0.3912], ["B", 0.0267, 0.611, 0.9689], ["O", 0.9574, 0.0352, 0.805], ["Sc", 0.5574, 0.619, 0.9459], ["O", 0.7505, 0.2521, 0.6926], ["O", 0.1449, 0.1858, 0.0263], ["B", 0.4479, 0.7231, 0.1281], ["Sc", 0.5523, 0.3692, 0.8285], ["O", 0.4799, 0.1176, 0.4225], ["O", 0.5144, 0.7815, 0.4134], ["O", 0.3037, 0.0124, 0.6685], ["B", 0.6415, 0.3768, 0.4515], ["B", 0.9369, 0.7462, 0.6446], ["B", 0.5759, 0.4016, 0.0404], ["B", 0.9935, 0.7562, 0.8362], ["O", 0.7967, 0.3622, 0.2193], ["B", 0.2205, 0.949, 0.7056], ["O", 0.616, 0.4625, 0.9584], ["O", 0.1141, 0.5803, 0.9072], ["O", 0.8204, 0.6989, 0.1655], ["O", 0.0299, 0.7046, 0.2397], ["O", 0.369, 0.1624, 0.5681], ["O", 0.2257, 0.67, 0.6066], ["O", 0.6425, 0.2424, 0.8536], ["O", 0.5792, 0.6375, 0.5241], ["O", 0.2096, 0.5047, 0.1957], ["B", 0.0496, 0.1417, 0.254], ["O", 0.7464, 0.9304, 0.2302], ["B", 0.4947, 0.0434, 0.1369], ["B", 0.0832, 0.1057, 0.0705], ["B", 0.2744, 0.7468, 0.6657], ["O", 0.4225, 0.7366, 0.8898], ["O", 0.2742, 0.5342, 0.8259], ["O", 0.1648, 0.4912, 0.6345], ["O", 0.6229, 0.3984, 0.6941], ["B", 0.8502, 0.0532, 0.788], ["O", 0.3219, 0.2526, 0.9856], ["O", 0.1954, 0.3285, 0.7315], ["O", 0.6913, 0.6684, 0.0203], ["O", 0.975, 0.7038, 0.7393], ["O", 0.3788, 0.9202, 0.9137], ["O", 0.8043, 0.1399, 0.8352], ["B", 0.45, 0.7388, 0.7794], ["O", 0.4678, 0.5276, 0.8298], ["O", 0.7301, 0.8006, 0.7115], ["O", 0.3826, 0.7351, 0.6954], ["B", 0.3653, 0.0164, 0.9695], ["B", 0.2116, 0.5326, 0.9179], ["O", 0.2549, 0.484, 0.0066], ["O", 0.6274, 0.3902, 0.1362], ["B", 0.5164, 0.082, 0.3247], ["O", 0.5936, 0.9943, 0.1347], ["O", 0.0019, 0.8885, 0.1781], ["O", 0.7731, 0.5258, 0.1337], ["O", 0.2196, 0.839, 0.6907], ["Sc", 0.9384, 0.5735, 0.2012], ["B", 0.0626, 0.7848, 0.1799], ["B", 0.916, 0.208, 0.3934], ["O", 0.4556, 0.089, 0.231], ["B", 0.8054, 0.881, 0.6924], ["B", 0.6246, 0.7844, 0.6885], ["B", 0.3705, 0.4836, 0.8139], ["B", 0.3782, 0.1361, 0.4608], ["O", 0.4344, 0.0529, 0.0457], ["O", 0.8157, 0.2275, 0.3533], ["O", 0.0425, 0.3389, 0.6272], ["B", 0.1341, 0.3901, 0.6617], ["B", 0.2976, 0.2974, 0.7521], ["O", 0.7016, 0.3319, 0.5307], ["O", 0.1309, 0.9968, 0.7485], ["B", 0.9463, 0.4987, 0.4096], ["O", 0.4843, 0.3409, 0.0132], ["O", 0.0992, 0.999, 0.039], ["O", 0.2906, 0.1291, 0.3951], ["O", 0.9412, 0.4454, 0.5045], ["O", 0.5672, 0.4573, 0.4666], ["B", 0.7538, 0.6372, 0.1002], ["B", 0.3797, 0.3221, 0.0483], ["O", 0.9516, 0.2521, 0.488], ["O", 0.2759, 0.0739, 0.9429], ["O", 0.5621, 0.7372, 0.7695], ["B", 0.4023, 0.8234, 0.9594], ["O", 0.6177, 0.0381, 0.3212], ["O", 0.5808, 0.8156, 0.5915], ["B", 0.0372, 0.9603, 0.7944], ["B", 0.1988, 0.5702, 0.5636], ["Sc", 0.1714, 0.4526, 0.3398], ["O", 0.4587, 0.7494, 0.2358], ["O", 0.204, 0.5528, 0.4569], ["O", 0.6599, 0.343, 0.3473], ["O", 0.0266, 0.8607, 0.8424], ["O", 0.139, 0.813, 0.1013], ["O", 0.9745, 0.7027, 0.9319]]}, "structure_after_r2scan": {"lattice_angstrom": [[12.112, -0.417, -0.151], [-0.417, 12.402, -0.193], [-0.151, -0.193, 12.338]], "sites_fractional": [["O", 0.0824, 0.1623, 0.2985], ["O", 0.7835, 0.9623, 0.7124], ["O", 0.983, 0.6975, 0.5576], ["O", 0.2055, 0.3117, 0.3563], ["B", 0.4327, 0.642, 0.3194], ["B", 0.6231, 0.947, 0.2724], ["B", 0.9429, 0.7118, 0.4541], ["B", 0.7234, 0.3705, 0.3599], ["O", 0.3612, 0.7474, 0.0571], ["O", 0.3576, 0.2016, 0.7399], ["B", 0.4551, 0.5032, 0.4481], ["B", 0.625, 0.2708, 0.6196], ["Sc", 0.865, 0.8535, 0.2734], ["O", 0.9269, 0.8555, 0.6522], ["O", 0.9071, 0.2392, 0.2784], ["O", 0.0448, 0.4893, 0.3053], ["O", 0.905, 0.8012, 0.4143], ["B", 0.5187, 0.6859, 0.4931], ["B", 0.3254, 0.1225, 0.6625], ["B", 0.7393, 0.4681, 0.1882], ["O", 0.4855, 0.6054, 0.0644], ["B", 0.7025, 0.1848, 0.7721], ["B", 0.0087, 0.3679, 0.5184], ["B", 0.275, 0.1567, 0.993], ["O", 0.0286, 0.2344, 0.1324], ["B", 0.1813, 0.2049, 0.3466], ["B", 0.2806, 0.4389, 0.092], ["B", 0.0837, 0.9692, 0.1281], ["O", 0.411, 0.5346, 0.3493], ["O", 0.0244, 0.5709, 0.0515], ["O", 0.3567, 0.3631, 0.1162], ["O", 0.4041, 0.3821, 0.7892], ["O", 0.9469, 0.6216, 0.3828], ["B", 0.0665, 0.6245, 0.9682], ["O", 0.9553, 0.0433, 0.7893], ["Sc", 0.5884, 0.6279, 0.9481], ["O", 0.6737, 0.1841, 0.662], ["O", 0.1838, 0.2086, 0.0245], ["B", 0.418, 0.6718, 0.1135], ["Sc", 0.5831, 0.3756, 0.8239], ["O", 0.4133, 0.0515, 0.4444], ["O", 0.4851, 0.7154, 0.392], ["O", 0.317, 0.0157, 0.6888], ["B", 0.5492, 0.3461, 0.4628], ["B", 0.9744, 0.7572, 0.6507], ["B", 0.6047, 0.4184, 0.0392], ["B", 0.023, 0.7747, 0.8451], ["O", 0.7767, 0.4346, 0.2854], ["B", 0.2237, 0.9528, 0.71], ["O", 0.6525, 0.4744, 0.9581], ["O", 0.1555, 0.5954, 0.9088], ["O", 0.8625, 0.7246, 0.1724], ["O", 0.0945, 0.736, 0.2231], ["O", 0.3047, 0.1531, 0.5596], ["O", 0.2498, 0.6812, 0.6037], ["O", 0.6475, 0.2399, 0.8464], ["O", 0.5027, 0.5793, 0.5206], ["O", 0.2358, 0.4955, 0.1704], ["B", 0.0069, 0.2139, 0.2386], ["O", 0.7272, 0.9172, 0.2789], ["B", 0.4645, 0.9815, 0.1628], ["B", 0.0936, 0.1676, 0.0764], ["B", 0.2861, 0.7626, 0.6719], ["O", 0.4643, 0.7507, 0.8952], ["O", 0.3182, 0.5503, 0.8342], ["O", 0.2187, 0.4962, 0.6367], ["O", 0.6239, 0.368, 0.6728], ["B", 0.8451, 0.046, 0.7672], ["O", 0.3754, 0.2134, 0.9911], ["O", 0.2217, 0.3275, 0.7191], ["O", 0.7179, 0.6857, 0.0362], ["O", 0.0102, 0.7183, 0.7466], ["O", 0.3279, 0.8768, 0.9261], ["O", 0.7934, 0.1319, 0.8039], ["B", 0.4763, 0.762, 0.7833], ["O", 0.5119, 0.5401, 0.8157], ["O", 0.7436, 0.7823, 0.6484], ["O", 0.3932, 0.7684, 0.7127], ["B", 0.3361, 0.9721, 0.9866], ["B", 0.2405, 0.5309, 0.9125], ["O", 0.2614, 0.4513, 0.9821], ["O", 0.6437, 0.4194, 0.1438], ["B", 0.4635, 0.0167, 0.3534], ["O", 0.5675, 0.9434, 0.1722], ["O", 0.0111, 0.9121, 0.1988], ["O", 0.8047, 0.5487, 0.1431], ["O", 0.218, 0.8432, 0.6939], ["Sc", 0.988, 0.606, 0.1976], ["B", 0.0986, 0.8327, 0.1873], ["B", 0.8857, 0.2703, 0.3823], ["O", 0.4109, 0.0165, 0.2527], ["B", 0.8182, 0.8684, 0.6709], ["B", 0.6318, 0.7686, 0.6549], ["B", 0.4078, 0.4956, 0.8116], ["B", 0.3231, 0.111, 0.4582], ["O", 0.4183, 0.9885, 0.0628], ["O", 0.7807, 0.2947, 0.4085], ["O", 0.0751, 0.3523, 0.605], ["B", 0.1717, 0.396, 0.6506], ["B", 0.3251, 0.3045, 0.747], ["O", 0.5736, 0.2577, 0.5175], ["O", 0.1313, 0.0028, 0.7384], ["B", 0.9942, 0.5235, 0.3967], ["O", 0.5143, 0.3501, 0.0054], ["O", 0.0656, 0.0582, 0.0771], ["O", 0.2525, 0.1286, 0.3753], ["O", 0.983, 0.4696, 0.4895], ["O", 0.4522, 0.3969, 0.4734], ["B", 0.7884, 0.6575, 0.1114], ["B", 0.4128, 0.3095, 0.0401], ["O", 0.9661, 0.2784, 0.4616], ["O", 0.2664, 0.0501, 0.9618], ["O", 0.586, 0.7626, 0.7562], ["B", 0.382, 0.7904, 0.9602], ["O", 0.5687, 0.9832, 0.3624], ["O", 0.57, 0.7602, 0.5615], ["B", 0.0358, 0.972, 0.7895], ["B", 0.2264, 0.5778, 0.5628], ["Sc", 0.2155, 0.463, 0.3233], ["O", 0.4021, 0.6766, 0.2226], ["O", 0.2188, 0.5572, 0.4561], ["O", 0.6191, 0.3923, 0.3874], ["O", 0.0279, 0.8843, 0.8546], ["O", 0.1686, 0.8998, 0.1256], ["O", 0.0231, 0.7199, 0.9389]]}, "run_times": ["r²SCAN and HSE06 on the channel's crystal in our DFT code (4 atoms): 11 s on 16 vCPUs (Intel Xeon).", "melt, quench and vibrations of the glass with PET-MAD, 6 runs (125 atoms): 2,809 to 3,180 s each on 4 vCPUs (AMD EPYC).", "r²SCAN relaxation of the glass in our DFT code, 6 runs (125 atoms): 286 to 665 s each on 16 vCPUs (AMD EPYC, Intel Xeon).", "levels of the glass in our DFT code, once with HSE06 and twice with dielectric-dependent PBE0, 6 runs (125 atoms): 244 to 574 s each on 16 vCPUs (AMD EPYC, Intel Xeon).", "melt and quench of the insulator on the channel with PET-MAD, 10 runs (312 atoms): 1,058 to 1,781 s each on 16 vCPUs (AMD EPYC).", "r²SCAN relaxation of the stack in our DFT code, 10 runs (402 atoms): 544 to 1,345 s each on 16 vCPUs (Intel Xeon)."]}